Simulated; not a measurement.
{"formula": "Zr2C", "space_group": "Fd-3m", "property": "Raman spectrum", "method": {"name": "harmonic modes at Γ, from force constants by perturbation theory in r²SCAN", "program": "The DFT code, with our own scripts for the modes and their symmetries", "known_error": "In our tests on 8 metals, half of 23 measured Raman lines were met within 2.1%, but three were 13 to 15% off."}, "notes": ["The lines' areas aren't calculated.", "The k-points can move a metal's low modes far: in our tests a denser mesh raised one by half in one metal, and made a large imaginary one real in another."], "caution": "Some of these results are doubtful; see the notes after them.", "structure": {"origin_choice": 2, "cell": {"a": 9.428}, "sites": [["Zr", "32e", 0.2432, 0.2432, 0.2432], ["C", "16c", 0, 0, 0]], "relaxed_in": "r²SCAN", "starting_structure": "a calculated one from the Open Quantum Materials Database"}, "values": {"lines_allowed_by_symmetry": 4, "strongest_line_cm-1": null, "strongest_line_percent_of_area": null, "strongest_line_efficiency_1e-9_per_cm_per_sr": null, "total_efficiency_1e-9_per_cm_per_sr": null, "lines": [{"frequency_cm-1": 173, "symmetry": "T2g", "kinetic_energy_and_motion": "Zr 100%"}, {"frequency_cm-1": 184, "symmetry": "Eg", "kinetic_energy_and_motion": "Zr 100%"}, {"frequency_cm-1": 244, "symmetry": "T2g", "kinetic_energy_and_motion": "Zr 100%"}, {"frequency_cm-1": 269, "symmetry": "A1g", "kinetic_energy_and_motion": "Zr 100%"}], "optical_modes_by_where_symmetry_allows_them": {"Raman": "A1g + Eg + 2T2g", "infrared": "3T1u", "neither Raman nor infrared": "2A2u + 2Eu + T1g + 2T2u"}}, "ground_state": {"method": "r²SCAN", "program": "dft", "energy_above_hull_meV_per_atom": 0, "magnetic_order": "none"}, "notes_on_the_results": {"notes": ["In r²SCAN the crystal has no gap, so any laser would be in resonance.", "A separate calculation of its harmonic spectrum, by frozen waves, found no imaginary mode at its own wavevectors."]}, "run_times": {"this_property": ["r²SCAN DFPT Γ-point phonons with their ground state (12 atoms, 432 k-points): 2.5 min on 16 vCPUs (AMD EPYC)."]}}